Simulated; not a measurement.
{"formula": "Rb2Ge3Br8", "space_group": "C2/m", "property": "spin–orbit splittings at the band edges", "method": {"name": "r²SCAN with spin–orbit coupling", "program": "dft", "known_error": "In our tests on 11 semiconductors with no atom heavier than tellurium, r²SCAN's split-off energies were typically 5% under the measured ones (in Carrier and Wei, arXiv:cond-mat/0403409), while its gaps are usually too narrow, and its spin splittings have had only one test against measurement (Sakano et al., arXiv:1205.3005)."}, "notes": ["The bands, and so the gap, were made self-consistent with spin–orbit coupling, with no atom moved.", "The crystal has an inversion, which with time reversal keeps every level twofold, so no band's spins are split.", "Coordinates of k are in the reciprocal axes of the conventional cell.", "The remaining notes are on the crystal's structure and ground state.", "The gap of a halide in r²SCAN+rVV10 is typically 25 to 35% too narrow, by our tests."], "structure": {"cell": {"a": 16.264, "b": 8.059, "c": 7.222, "beta": 106.8}, "sites": [["Rb", "4i", 0.258, 0, 0.8214], ["Ge", "2a", 0, 0, 0], ["Ge", "4h", 0, 0.257, 0.5], ["Br", "4i", 0.1099, 0, 0.3823], ["Br", "4i", 0.3962, 0, 0.555], ["Br", "8j", 0.0982, 0.2445, 0.8881]], "relaxed_in": "r²SCAN+rVV10", "starting_structure": "a calculated one from the Alexandria database"}, "values": {"r²SCAN_gap_without_the_coupling_eV": 2.93, "r²SCAN_gap_with_the_coupling_eV": 2.9, "valence_top_at": "near k = (0.03, 0.53, 0)", "conduction_bottom_at": "zone-boundary point k = (1, 0, 0)", "valence_spin_splitting_meV": 0, "valence_spin_splitting_coefficient_α_eV_Å": 0, "conduction_spin_splitting_meV": 0, "conduction_spin_splitting_coefficient_α_eV_Å": 0}, "ground_state": {"method": "r²SCAN+rVV10", "program": "dft", "energy_above_hull_meV_per_atom": 61, "magnetic_order": "none"}, "notes_on_the_results": {"notes": ["Without the coupling, neither edge is a threefold level that lies clear of the other bands, so no split-off energy is given."]}, "run_times": {"this_property": ["r²SCAN single point, 2 runs (13 atoms): 7 s (24 k-points) and 26 s (84 k-points) on 4 vCPUs.", "r²SCAN single point with band energies, 2 runs (13 atoms, 24 k-points): 14 s (bands at 66 k-points) and 16 s (bands at 57 k-points) on 16 vCPUs (Intel Xeon).", "r²SCAN single point with band energies (13 atoms, 24 k-points, bands at 15 k-points): 11 s on 4 vCPUs (AMD EPYC).", "r²SCAN+SOC single point with band energies (13 atoms, 24 k-points, with a search for the band edges over many further k-points): 17 s on 16 vCPUs (Intel Xeon).", "Together these used 15 vCPU-minutes."]}}